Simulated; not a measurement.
{"formula": "Ti3VN4", "space_group": "Pm-3m", "property": "vacancy", "of": {"defect": "N vacancy", "site": ["N", "3d", 0.5, 0, 0], "charge": 0}, "method": {"name": "r²SCAN supercell, relaxed in a fixed cell", "program": "dft", "known_error": "In 25 pure metals the vacancy's energy was 0.3 eV from the measured one on average and up to 1.1 eV off; no alloy or metallic compound was checked, and of magnetic compounds only two oxides, whose O vacancies were 0.3 and 0.9 eV too high."}, "notes": ["It is in an antiferromagnetic supercell of 96 atoms that repeats every 10.3 Å.", "In the compound the chemical potential of N is at most its element's, and wherever it is lower, the vacancy costs less by as much.", "An element's sites are numbered in the order in which the structure lists them.", "The remaining notes are on the crystal's structure and ground state.", "r²SCAN can give a metal moments that are too large, or that the real one lacks, and can choose the wrong order."], "values": {"formation_energy_with_its_atom_put_in_its_element_eV": 2.87, "the_same_with_no_atom_moved_eV": 3.17, "element_as": "N₂ molecules", "change_of_net_moment_muB": 0.0}, "structure": {"cell": {"a": 4.22}, "sites": [["Ti", "3c", 0, 0.5, 0.5], ["V", "1a", 0, 0, 0], ["N", "1b", 0.5, 0.5, 0.5], ["N", "3d", 0.5, 0, 0]], "relaxed_in": "r²SCAN", "starting_structure": "an ordered model of a disordered alloy, made by putting other elements into a structure from the Materials Project or the Crystallography Open Database and relaxing it with the learned potential PET-OMat"}, "ground_state": {"method": "r²SCAN", "program": "dft", "energy_above_hull_meV_per_atom": 1, "magnetic_order": "antiferromagnetic"}, "notes_on_the_results": {"notes": ["Of the sites that DFT relaxed, the cheapest is N2.", "Relaxing moves the nearest atoms: 4 Ti by 0.10 Å outwards on average; 2 V by 0.01 Å outwards on average.", "A learned potential (PET-OMat) gave DFT its first guesses, and found no other low minimum by pushing the atoms around this vacancy. Also relaxed: N1, 0.04 eV higher (its largest move is Ti's 0.08 Å)."]}, "run_times": {"this_property": ["The learned potential PET-OMat, relaxations of a supercell with a vacancy (95 atoms, 2 defect positions): 31 s on 16 vCPUs (Intel Xeon).", "r²SCAN relaxation in a fixed cell, 3 runs (3×3×3 k-mesh, spin-polarised): from 3.5 min (95 atoms, 6 steps) to 5.1 min (95 atoms, 5 steps) on 16 vCPUs (AMD EPYC), summing to 12 min.", "r²SCAN single point, 4 runs (spin-polarised): from 35 s (16 atoms, 1,152 k-points) to 10 min (95 atoms, 192 k-points) on 16 vCPUs (AMD EPYC), summing to 16 min.", "r²SCAN single point (16 atoms, 162 k-points, spin-polarised): 24 s on 4 vCPUs (AMD EPYC).", "r²SCAN single point (95 atoms, 192 k-points, spin-polarised): 8.9 min on 32 vCPUs (AMD EPYC).", "Together these used 12 vCPU-hours.", "Its runs, timed or not, include those on the perfect crystal, but not any shared ones behind its element's energy."]}}